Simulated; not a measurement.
{"formula": "Rb2NaBiAt6", "space_group": "Fm-3m", "property": "relaxed structure and formation energy", "method": {"name": "r²SCAN+rVV10", "program": "dft", "known_error": "On compounds with a large volume per atom in our tests, it missed measured formation enthalpies by 0.06 eV per atom and volumes by 1.7% on average."}, "notes": ["A learned potential took the relaxation's first steps, and DFT finished it. No distortion of lower symmetry was looked for, except any that an order of spins or orbitals brings, so the crystal may be unstable against one.", "The values with spin–orbit coupling rest on a further run, with no atom moved. All the others leave it out. In our tests on four compounds of Pb, formation energies lay 0.12 eV per atom below measured enthalpies on average without the coupling, and 0.03 below with it.", "The hull is built from a list of measured and predicted phases of these elements, in the same method. Most of those were relaxed by a learned potential and then loosely by DFT, which in a few left the potential's cell as it was.", "Our list of phases has no other structure of this formula, so none was compared.", "Nearly all the compounds of At from which the hull is built are copies of like elements' compounds, so a missing competing phase is likelier than usual.", "Spin–orbit coupling, left out unless a result names it, is strong in At. In our r²SCAN tests it raised four astatides' formation energies by 0.2 eV per At atom, lowered KAtF₄'s by as much, and narrowed the astatides' gaps by up to 0.9 eV.", "Astatine has no stable isotope, so this crystal is radioactive.", "Its two gaps alone don't show whether spin–orbit coupling has inverted the bands.", "Without spin–orbit coupling, the gap in r²SCAN+rVV10 of a compound of Pb, Bi or Po can be far wider than the real one, as it is in PbTe and Bi₂Te₃.", "With spin–orbit coupling a gap in r²SCAN+rVV10 is usually too narrow, unless the bands are inverted, so it needn't be nearer the real one than the gap without."], "structure": {"cell": {"a": 12.486}, "sites": [["Rb", "8c", 0.25, 0.25, 0.25], ["Na", "4a", 0, 0, 0], ["Bi", "4b", 0.5, 0.5, 0.5], ["At", "24e", 0.2499, 0, 0]], "relaxed_in": "r²SCAN+rVV10", "before_relaxation": {"source": "a guess, made by putting other elements into another crystal's structure, with its cell estimated from like compounds, by learned potentials and a fit to DFT's volumes", "space_group": "Fm-3m", "cell": {"a": 12.654}, "sites": [["Rb", "8c", 0.25, 0.25, 0.25], ["Na", "4a", 0, 0, 0], ["Bi", "4b", 0.5, 0.5, 0.5], ["At", "24e", 0.2518, 0, 0]]}}, "values": {"formation_energy_eV_per_atom": -0.933, "energy_above_hull_meV_per_atom": 77, "band_gap_eV": 1.85, "gap_is_direct": false, "least_direct_gap_eV": 2.19, "density_g_per_cm3": 5.67, "volume_Å3_per_atom": 48.66, "magnetic_order": "none", "formation_energy_with_spin_orbit_eV_per_atom": -0.809, "band_gap_with_spin_orbit_eV": 1.02, "least_direct_gap_with_spin_orbit_eV": 1.02, "dimensions_of_bonding": 3, "is_polar": false, "nearest_neighbours_Å": {"Bi–At": 3.12, "Na–At": 3.12, "Rb–At": 4.41}, "neighbours": {"Rb": "12 At at 4.41 Å [RbAt₁₂ cuboctahedron]", "Na": "6 At at 3.12 Å [NaAt₆ octahedron]", "Bi": "6 At at 3.12 Å [BiAt₆ octahedron]", "At": "1 Na at 3.12 Å, 1 Bi at 3.12 Å and 4 Rb at 4.41 Å"}, "lowest_mixture_of_other_formulas": [{"formula": "Rb3Bi2At9", "space_group": "P2_1/c", "share_of_atoms": 0.7, "formation_energy_eV_per_atom": -0.866, "structure_is_by_analogy": true}, {"formula": "NaAt", "space_group": "Fm-3m", "share_of_atoms": 0.2, "formation_energy_eV_per_atom": -1.26, "structure_is_by_analogy": true}, {"formula": "RbAt", "space_group": "Pm-3m", "share_of_atoms": 0.1, "formation_energy_eV_per_atom": -1.516, "structure_is_by_analogy": true}], "energy_above_that_mixture_meV_per_atom": 77}, "notes_on_the_results": {"notes": ["The formation energy is relative to bcc Rb, bcc Na, rhombohedral Bi and solid At₂ (a calculated form, as the solid has never been made).", "The relaxed crystal is itself among the listed phases, one built by analogy with a form of Rb₂NaBiI₆.", "No moments survive from a start with parallel spins.", "The band gap is indirect, from Γ to L. The least direct gap lies at L."]}, "run_times": {"relaxation_and_ground_state": ["The learned potential PET-MAD, first guess at the structure, which DFT may not use (10 atoms): 11 s on 4 vCPUs (Intel Xeon).", "r²SCAN+rVV10 single point, 2 runs (10 atoms, 16 k-points): 27 s and 76 s (spin-polarised) on 4 vCPUs (Intel Xeon).", "r²SCAN+rVV10 relaxation (10 atoms, 16 k-points, 16 steps): 6.9 min on 4 vCPUs (Intel Xeon).", "r²SCAN+rVV10 relaxation (10 atoms, 5×5×5 k-mesh, 2 steps): 23 s on 16 vCPUs (Intel Xeon).", "r²SCAN+rVV10 single point with band energies, 2 runs (10 atoms, 3×3×3 k-mesh): 45 s (bands at 13 k-points) and 49 s (bands at 22 k-points) on 4 vCPUs (Intel Xeon).", "r²SCAN+rVV10+SOC single point with band energies, 2 runs (10 atoms, 16 k-points): 47 s (bands at 9 k-points) and 6.1 min (with a search for the band edges over many further k-points) on 16 vCPUs.", "Together these used 2.6 vCPU-hours."]}}